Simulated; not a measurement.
{"material": "amorphous Y₀.₇Al₀.₃O₁.₀₉N₀.₂₇ on GaSb", "family": "amorphous insulators on silicon, germanium and other cubic channels", "design": {"channel": "GaSb", "host": "Y", "guest": "Al", "share": 0.3, "nitrogen": 0.2}, "what": "one cell of amorphous Y₀.₇Al₀.₃O₁.₀₉N₀.₂₇", "formula": "Al13Y31N12O48", "method": "Quenched from the melt with the learned potential PET-MAD, which also gave the vibrations, and relaxed with its cell in r²SCAN (our DFT code). The gap with vibrations is from one snapshot, so its difference from the gap at rest is noisy. A gap is at Γ. It passes over one filled level for every 20 anions, and up to as many empty ones that are spread over fewer than ten atoms. The optical permittivity is from r²SCAN in VASP.", "check_against_measurements": {"summary": "This method failed its check, against internal photoemission from one group on 12 channels and photoemission from seven groups on silicon. Between channels, a change in the insulator's conduction edge over the channel's valence edge was 0.68 eV off (root mean square), where 0.5 was allowed and predicting no change gives 0.70. A change of insulator was 0.69 eV off for electrons, against 0.64, and 0.87 for holes, against 0.92. Without silica, both were about twice as far off as predicting no change. Against internal photoemission, the conduction edges of insulators other than silica lay 0.5 eV too low on silicon, on average, and 0.5 eV too high on germanium. Barriers for holes were 0.7 eV too high on average, and Al₂O₃'s and HfO₂'s on silicon 0.9 to 2.3 eV too high. Nine of the alloy channels weren't compared, SiGe among them. The channel's gap, which the barrier for electrons subtracts, is unchecked, as are the density, the permittivity and the bonds.", "properties": {}}, "caveats": ["By our own rule, a cell is partly crystallised if its cations' strongest Bragg peak is over half a perfect crystal's. Glassy ones have 0.15 to 0.4 of it, and some lie between.", "The hybrid's gaps of these glasses can miss those of real films by about 2 eV either way. Silica's is 9.9 eV against a measured 8.9 (Afanas'ev and Stesmans, 2000)."], "quench_ps": 13.8, "partly_crystallised": false, "density_g_cm3": 4.521, "optical_permittivity_zz": 3.982, "gap_ev": {"r2scan": 3.092, "hse06": 3.901, "dielectric_dependent_pbe0": 4.633, "dielectric_dependent_pbe0_with_vibrations": 4.09}, "cations": {"Al": {"anions_around": 4.154, "median_bond_angstrom": 1.818}, "Y": {"anions_around": 6.032, "median_bond_angstrom": 2.304}}, "largest_force_left_ev_angstrom": 0.045, "structure_from_learned_potential": {"lattice_angstrom": [[11.431, 0.0, 0.0], [0.0, 11.431, 0.0], [0.0, 0.0, 11.431]], "sites_fractional": [["O", 0.181, 0.0822, 0.1267], ["O", 0.3437, 0.5107, 0.8145], ["Y", 0.5497, 0.7021, 0.2017], ["O", 0.9663, 0.757, 0.7526], ["Al", 0.5287, 0.9123, 0.4675], ["Y", 0.9512, 0.6207, 0.8946], ["O", 0.398, 0.8056, 0.1571], ["O", 0.1553, 0.8323, 0.155], ["Y", 0.262, 0.9384, 0.5258], ["O", 0.6008, 0.0648, 0.4676], ["O", 0.9562, 0.5026, 0.3888], ["Y", 0.2789, 0.1999, 0.0102], ["Y", 0.6886, 0.3815, 0.2949], ["Y", 0.9241, 0.2526, 0.0196], ["O", 0.4161, 0.107, 0.1495], ["Y", 0.1097, 0.0883, 0.756], ["Al", 0.4174, 0.7756, 0.7], ["N", 0.6945, 0.7981, 0.1133], ["Y", 0.2669, 0.6769, 0.1225], ["O", 0.8248, 0.3891, 0.1658], ["Y", 0.7198, 0.6959, 0.6902], ["Y", 0.0714, 0.9548, 0.0242], ["Al", 0.2373, 0.6237, 0.815], ["Al", 0.0896, 0.773, 0.6539], ["O", 0.8134, 0.6811, 0.5236], ["Y", 0.7578, 0.7951, 0.3884], ["O", 0.3629, 0.5403, 0.4204], ["O", 0.4211, 0.5627, 0.1533], ["Y", 0.1775, 0.5323, 0.4605], ["O", 0.4472, 0.1916, 0.9218], ["O", 0.0628, 0.3111, 0.1302], ["Y", 0.7513, 0.4644, 0.9947], ["O", 0.2373, 0.7181, 0.9408], ["Al", 0.2915, 0.3792, 0.751], ["O", 0.9287, 0.4303, 0.9239], ["O", 0.557, 0.4586, 0.961], ["Y", 0.0714, 0.7877, 0.3222], ["Al", 0.4561, 0.4373, 0.0723], ["O", 0.4231, 0.2742, 0.4238], ["O", 0.915, 0.1683, 0.3731], ["O", 0.1058, 0.5492, 0.8146], ["Al", 0.7498, 0.1328, 0.3958], ["Al", 0.9322, 0.5855, 0.5217], ["N", 0.729, 0.2899, 0.4723], ["Y", 0.9704, 0.027, 0.5028], ["O", 0.6837, 0.0368, 0.9969], ["N", 0.1304, 0.976, 0.3729], ["Al", 0.845, 0.7451, 0.1085], ["N", 0.6812, 0.1518, 0.2453], ["O", 0.6815, 0.3166, 0.7161], ["N", 0.2484, 0.7554, 0.7163], ["N", 0.9022, 0.4522, 0.6174], ["Y", 0.4133, 0.0623, 0.7883], ["Y", 0.9636, 0.3225, 0.4718], ["O", 0.4235, 0.3301, 0.6844], ["O", 0.9737, 0.9935, 0.8583], ["N", 0.7416, 0.8711, 0.7876], ["Y", 0.075, 0.1629, 0.2579], ["Y", 0.5215, 0.6193, 0.482], ["Y", 0.2516, 0.2483, 0.531], ["O", 0.6396, 0.5077, 0.5939], ["O", 0.4054, 0.9773, 0.3816], ["O", 0.8991, 0.7945, 0.2463], ["Y", 0.0278, 0.3785, 0.7595], ["Al", 0.8934, 0.8694, 0.8353], ["N", 0.0657, 0.6863, 0.5176], ["O", 0.5177, 0.6579, 0.692], ["O", 0.566, 0.7918, 0.3698], ["O", 0.7566, 0.5977, 0.8493], ["O", 0.2033, 0.2773, 0.8291], ["Y", 0.5592, 0.2242, 0.5838], ["O", 0.0867, 0.929, 0.6272], ["Al", 0.2826, 0.8508, 0.8633], ["Al", 0.701, 0.9657, 0.6598], ["O", 0.5295, 0.3489, 0.1837], ["Y", 0.7691, 0.1616, 0.8015], ["N", 0.2266, 0.9985, 0.895], ["Y", 0.5371, 0.4715, 0.7671], ["O", 0.8949, 0.6015, 0.0861], ["O", 0.3192, 0.3693, 0.0881], ["O", 0.6562, 0.8586, 0.5593], ["Y", 0.7793, 0.9997, 0.1704], ["O", 0.1982, 0.4108, 0.6275], ["O", 0.8222, 0.0572, 0.631], ["Y", 0.0008, 0.4757, 0.2036], ["O", 0.5998, 0.0759, 0.7138], ["O", 0.8057, 0.9771, 0.3813], ["O", 0.7375, 0.2717, 0.9623], ["N", 0.4425, 0.8666, 0.8313], ["Y", 0.2998, 0.9587, 0.2162], ["O", 0.1514, 0.6038, 0.2635], ["N", 0.3005, 0.089, 0.6325], ["Al", 0.7497, 0.3977, 0.5984], ["O", 0.9533, 0.2153, 0.8285], ["O", 0.0567, 0.1948, 0.586], ["Y", 0.3437, 0.3969, 0.2871], ["O", 0.6291, 0.5661, 0.3277], ["O", 0.4265, 0.8293, 0.5554], ["N", 0.1607, 0.3374, 0.3714], ["Y", 0.6176, 0.8721, 0.9382], ["O", 0.9195, 0.8077, 0.9828], ["Y", 0.584, 0.1904, 0.0541], ["Y", 0.4976, 0.1369, 0.3153], ["O", 0.943, 0.0784, 0.1161]]}, "structure_after_r2scan": {"lattice_angstrom": [[11.364, -0.062, -0.085], [-0.062, 11.347, 0.103], [-0.085, 0.103, 11.518]], "sites_fractional": [["O", 0.1797, 0.0842, 0.1251], ["O", 0.3444, 0.5091, 0.8117], ["Y", 0.5472, 0.7031, 0.2024], ["O", 0.9652, 0.7567, 0.7524], ["Al", 0.5286, 0.912, 0.4658], ["Y", 0.9571, 0.6218, 0.8994], ["O", 0.3954, 0.8071, 0.1566], ["O", 0.1526, 0.8321, 0.1544], ["Y", 0.2622, 0.9368, 0.5253], ["O", 0.6017, 0.0645, 0.4667], ["O", 0.9553, 0.5048, 0.3903], ["Y", 0.2814, 0.199, 0.0082], ["Y", 0.6903, 0.3873, 0.2977], ["Y", 0.9221, 0.2546, 0.0224], ["O", 0.4167, 0.1078, 0.148], ["Y", 0.1088, 0.0881, 0.7551], ["Al", 0.4189, 0.7747, 0.7007], ["N", 0.6928, 0.7929, 0.1088], ["Y", 0.2635, 0.678, 0.1217], ["O", 0.8236, 0.3903, 0.1675], ["Y", 0.7237, 0.6942, 0.6908], ["Y", 0.071, 0.9563, 0.023], ["Al", 0.2385, 0.6221, 0.8142], ["Al", 0.0889, 0.7716, 0.6547], ["O", 0.8132, 0.6795, 0.5245], ["Y", 0.7562, 0.7907, 0.3878], ["O", 0.3634, 0.5427, 0.4213], ["O", 0.419, 0.5625, 0.1538], ["Y", 0.1772, 0.5338, 0.4614], ["O", 0.4501, 0.1953, 0.9209], ["O", 0.0614, 0.3119, 0.1336], ["Y", 0.7518, 0.4681, 0.9975], ["O", 0.2334, 0.7155, 0.9394], ["Al", 0.2906, 0.3789, 0.7474], ["O", 0.9307, 0.432, 0.9274], ["O", 0.556, 0.4606, 0.9636], ["Y", 0.0692, 0.7886, 0.3204], ["Al", 0.4564, 0.4378, 0.0749], ["O", 0.4228, 0.276, 0.4213], ["O", 0.915, 0.1689, 0.3746], ["O", 0.1052, 0.5493, 0.812], ["Al", 0.75, 0.1316, 0.3955], ["Al", 0.9323, 0.585, 0.5222], ["N", 0.7283, 0.2893, 0.4719], ["Y", 0.9694, 0.0251, 0.5046], ["O", 0.6843, 0.0386, 0.9941], ["N", 0.1301, 0.9761, 0.3712], ["Al", 0.8454, 0.745, 0.1068], ["N", 0.6822, 0.1483, 0.2437], ["O", 0.6806, 0.312, 0.7143], ["N", 0.249, 0.756, 0.7163], ["N", 0.9022, 0.4506, 0.6171], ["Y", 0.4127, 0.0642, 0.7892], ["Y", 0.9644, 0.3212, 0.4747], ["O", 0.4211, 0.3295, 0.6808], ["O", 0.9742, 0.994, 0.8562], ["N", 0.7414, 0.8718, 0.7862], ["Y", 0.0739, 0.1599, 0.2584], ["Y", 0.5223, 0.6225, 0.4854], ["Y", 0.2539, 0.25, 0.5314], ["O", 0.6395, 0.5067, 0.5964], ["O", 0.4046, 0.9782, 0.3805], ["O", 0.8956, 0.8009, 0.243], ["Y", 0.0252, 0.3791, 0.7628], ["Al", 0.8937, 0.8687, 0.834], ["N", 0.0655, 0.6888, 0.5175], ["O", 0.5199, 0.6571, 0.6941], ["O", 0.5647, 0.7959, 0.3669], ["O", 0.7608, 0.5982, 0.8516], ["O", 0.2036, 0.2747, 0.8253], ["Y", 0.5576, 0.2213, 0.5819], ["O", 0.0875, 0.9286, 0.6282], ["Al", 0.2822, 0.8499, 0.8615], ["Al", 0.7007, 0.9654, 0.6569], ["O", 0.532, 0.3495, 0.1858], ["Y", 0.7667, 0.1563, 0.8072], ["N", 0.2293, 0.9984, 0.8951], ["Y", 0.5384, 0.467, 0.7683], ["O", 0.9001, 0.6027, 0.0891], ["O", 0.3197, 0.3667, 0.0899], ["O", 0.6565, 0.8559, 0.5583], ["Y", 0.7797, 0.996, 0.1719], ["O", 0.195, 0.4122, 0.6257], ["O", 0.8228, 0.0585, 0.6293], ["Y", 0.0027, 0.4738, 0.2088], ["O", 0.5987, 0.0723, 0.7121], ["O", 0.8061, 0.9749, 0.3832], ["O", 0.7366, 0.2754, 0.9606], ["N", 0.4427, 0.8652, 0.831], ["Y", 0.2999, 0.9597, 0.2156], ["O", 0.1524, 0.6046, 0.2648], ["N", 0.3059, 0.0877, 0.6289], ["Al", 0.7488, 0.3958, 0.5982], ["O", 0.9511, 0.2156, 0.8331], ["O", 0.059, 0.1912, 0.5856], ["Y", 0.3399, 0.4006, 0.2875], ["O", 0.6315, 0.5716, 0.3317], ["O", 0.4266, 0.8258, 0.5542], ["N", 0.158, 0.3397, 0.3718], ["Y", 0.619, 0.8707, 0.9347], ["O", 0.9195, 0.8086, 0.982], ["Y", 0.5869, 0.1925, 0.0551], ["Y", 0.4982, 0.1407, 0.3127], ["O", 0.9421, 0.0771, 0.1165]]}, "run_times": ["r²SCAN and HSE06 on the channel's crystal in our DFT code (8 atoms): 64 s on 16 vCPUs (AMD EPYC).", "melt, quench and vibrations of the glass with PET-MAD, 6 runs (104 atoms): 1,314 to 2,002 s each on 4 vCPUs (AMD EPYC, Intel Xeon).", "r²SCAN relaxation of the glass in our DFT code, 6 runs (104 atoms): 103 to 409 s each on 16 vCPUs (AMD EPYC, Intel Xeon).", "levels of the glass in our DFT code, once with HSE06 and twice with dielectric-dependent PBE0, 6 runs (104 atoms): 169 to 601 s each on 16 vCPUs (AMD EPYC, Intel Xeon).", "melt and quench of the insulator on the channel with PET-MAD, 10 runs (262 atoms): 1,198 to 1,635 s each on 16 vCPUs (AMD EPYC).", "r²SCAN relaxation of the stack in our DFT code, 10 runs (262 atoms): 307 to 799 s each on 16 vCPUs (AMD EPYC, Intel Xeon)."]}